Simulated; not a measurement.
{"material": "amorphous SiO₂/largely crystalline HfO₂ with an oxide layer of 75% Y and 25% Sc", "family": "dipole layers between amorphous silica and largely crystalline hafnia", "design": {"dopant": "Y", "codopant": "Sc", "share": 25}, "added_cations_1e14_per_cm2": {"Sc": 1.81, "Y": 5.44}, "method": "Learned potentials made this structure. NEP89 quenched the two films, and PET-MAD relaxed them, and then, with every mass set to 25 u, melted the middle of the stack at 5000 K, held it at 3200 K for 4.5 ps, cooled it to 1400 K in 9 ps and then to 100 K, and relaxed it. r²SCAN at 500 eV (PAW, Γ point, dipole correction) then relaxed it for up to 12 steps, towards 0.12 eV/Å. Atoms tagged 0 stayed where the potentials put them, and those tagged 2 moved as one body. The undoped stacks' and crystalline oxides' values were calculated beforehand in the DFT code, with the same PAW files. A threshold shift is the vacuum step of a blank, which is the same stack with a layer of HfO₂, less this stack's.", "check_against_measurements": "This method missed its check: for six elements, differences between mean shifts were 0.32 V off, where 0.25 was allowed and predicting no change gives 0.44. That supports a large change's direction, and not its size. The other quantities are unchecked. Measured with Sc alone, in other stacks: −0.05 V for a whole film of its oxide, with fixed charge taken out (Adachi et al., ECS Transactions 11(4), 157, 2007). Measured with Y alone, in other stacks: −0.14 V for 0.1 nm of its oxide, and −0.22 V for 0.7 nm (Zheng et al., IEEE Transactions on Electron Devices, 2022).", "limits": "There is no silicon channel, gate metal or fixed charge, and the layer was put at the interface by hand. The potentials have no explicit long-range electrostatics. PET-MAD's energies favour large dipoles more than r²SCAN's do, so it probably exaggerates differences between layers. The slab's free faces can set its gap. The melt's height is fixed by an assumed volume for each oxide, which the added thickness mostly repeats.", "note": "This is one small glass. Its step scatters from glass to glass by 0.6 to 1.2 V, depending on the layer, so only the mean of many is a prediction. A state's shares are as the DFT code divides it among the atoms, and another division would give other shares.", "zero_of_the_shifts": "The blank only adds HfO₂ to HfO₂, which should shift nothing, yet its vacuum step lies 0.26 ± 0.05 V from that of the stack with no layer, for an unknown cause. So the zero of these shifts is unsure by about that much, and those from the blank were mostly more negative than the measured ones.", "threshold_shift_of_all_cells_V": {"mean": -0.371, "standard_error": 0.071, "cells": 128, "mean_from_the_stack_with_no_layer": -0.106}, "r2SCAN": {"vacuum_step_hafnia_less_silica_eV": -1.472, "slab_gap_eV": 3.937, "highest_filled_state_shares": {"O": 0.96, "Si": 0.03, "Hf": 0.0, "Sc": 0.0, "Y": 0.01}, "lowest_empty_state_shares": {"O": 0.42, "Si": 0.0, "Hf": 0.58, "Sc": 0.0, "Y": 0.0}, "threshold_shift_V": -0.072, "largest_force_left_eV_per_angstrom": 0.069, "dopants": {"Sc": {"effective_coordination_number": 4.84, "oxygen_bond_angstrom": 2.063, "share_of_its_oxygens_on_Si": 0.25, "share_of_its_oxygens_on_Hf": 0.5}, "Y": {"effective_coordination_number": 5.54, "oxygen_bond_angstrom": 2.293, "share_of_its_oxygens_on_Si": 0.69, "share_of_its_oxygens_on_Hf": 0.35}}, "Si_O_Si_bridges": 39, "oxygens_on_one_Si": 18, "O_O_bonds": 0}, "structure_from_the_learned_potentials": {"cell_angstrom": [10.5, 10.5, 29.0], "elements": "O Si Si Si O O O Si O O O O O O O Si O O Si Si O O Si O O Si O O Si O Si O Si O Si O O O Si O O O O O Si Si O O O Si O O O O Si O O Si O O O O O Si O Si O Si Si Si O O O O O Hf O Hf O O Hf Hf Hf Hf Hf O O O Hf O O O O Hf O Hf O O O O O O O O O O O O O Hf O Hf Hf O Hf Hf O O O O Hf Hf O O O Hf O O Hf O Hf Hf Hf O O O Hf O O O O Hf O O O O Sc Y O O Sc Y Y Y O O Y O O O O O O Y", "tags": "11101010011010101100010010001110100001111110111101101010100001010011101011112111111121212122222122121222122212212221111121112221112222112212212111111111111111111111", "positions_angstrom": [[0.964, 5.817, 16.274], [7.058, 8.313, 10.318], [0.641, 8.254, 12.16], [6.634, 8.382, 7.394], [3.458, 2.212, 14.168], [3.826, 2.789, 8.709], [9.967, 1.079, 12.068], [9.465, 2.589, 8.162], [0.504, 2.255, 7.698], [9.625, 7.576, 15.432], [0.372, 8.306, 10.539], [0.215, 10.23, 7.656], [7.197, 9.162, 11.672], [9.564, 5.928, 5.975], [8.358, 3.478, 13.084], [0.152, 10.073, 6.02], [0.615, 3.082, 10.511], [7.127, 4.606, 11.202], [8.408, 1.641, 5.725], [4.251, 2.934, 7.17], [5.741, 6.997, 7.396], [5.46, 9.93, 16.295], [5.97, 5.375, 7.317], [7.142, 5.053, 6.253], [6.008, 6.989, 10.434], [5.689, 0.572, 5.987], [8.088, 7.968, 6.851], [10.138, 7.206, 8.285], [10.4, 1.64, 10.647], [1.664, 9.414, 12.769], [6.159, 5.387, 10.209], [8.391, 1.663, 7.36], [3.551, 3.644, 10.156], [6.766, 9.087, 8.836], [2.854, 0.858, 6.033], [1.548, 0.157, 5.361], [4.211, 0.313, 5.317], [1.056, 0.75, 9.876], [9.968, 7.15, 9.86], [6.736, 5.609, 13.555], [4.632, 4.857, 10.481], [3.399, 7.577, 13.936], [2.314, 4.762, 10.534], [4.683, 4.481, 6.87], [9.92, 6.045, 15.822], [6.61, 8.706, 16.272], [7.392, 8.907, 14.855], [9.152, 1.981, 9.645], [3.076, 2.492, 6.108], [6.943, 4.229, 12.784], [10.298, 5.648, 10.422], [6.43, 4.784, 8.753], [8.412, 7.399, 10.182], [9.149, 4.119, 7.766], [3.293, 8.971, 13.029], [2.651, 0.53, 7.643], [9.513, 5.408, 14.36], [9.586, 7.378, 6.752], [9.504, 0.503, 5.327], [8.792, 3.213, 5.326], [6.974, 1.133, 5.136], [3.628, 2.676, 11.459], [6.045, 9.573, 6.482], [4.07, 3.159, 13.001], [5.433, 1.809, 7.024], [8.686, 4.574, 6.272], [3.497, 4.607, 13.444], [9.776, 3.905, 13.736], [0.754, 4.552, 11.104], [1.196, 0.878, 8.277], [0.471, 4.215, 12.678], [10.424, 8.464, 5.854], [8.394, 2.559, 20.252], [10.195, 2.927, 14.919], [1.682, 7.597, 20.182], [8.783, 6.584, 18.636], [10.202, 1.276, 22.048], [3.352, 3.366, 19.624], [4.881, 8.032, 20.206], [7.293, 1.38, 14.671], [5.849, 1.478, 15.87], [10.003, 3.783, 19.705], [9.97, 9.522, 19.576], [6.641, 8.912, 19.616], [6.702, 5.055, 23.437], [10.141, 0.222, 17.763], [4.954, 9.007, 23.801], [5.249, 2.699, 20.246], [4.954, 7.639, 22.331], [6.732, 3.657, 18.341], [3.198, 3.804, 21.851], [6.702, 6.522, 22.042], [10.206, 3.804, 21.854], [10.202, 5.053, 23.44], [3.2, 1.275, 22.046], [6.874, 1.588, 19.231], [4.949, 3.758, 23.802], [1.455, 9.003, 23.803], [4.561, 5.024, 19.11], [10.201, 6.523, 22.046], [7.278, 1.408, 17.245], [1.454, 3.757, 23.814], [1.451, 0.946, 23.863], [8.452, 0.95, 23.862], [10.131, 2.754, 17.992], [8.448, 6.201, 23.86], [6.709, 3.802, 21.854], [4.953, 0.948, 23.855], [2.281, 4.223, 18.134], [4.953, 2.389, 22.33], [6.71, 9.052, 21.848], [1.31, 1.513, 18.227], [1.452, 7.638, 22.328], [1.451, 6.2, 23.861], [8.453, 7.64, 22.329], [1.864, 6.197, 18.071], [5.763, 7.286, 16.245], [5.589, 0.032, 19.299], [3.29, 1.722, 18.616], [10.222, 8.081, 18.174], [10.202, 10.3, 23.434], [3.013, 8.94, 19.726], [5.046, 3.472, 16.231], [8.47, 5.164, 20.061], [3.204, 6.524, 22.046], [6.704, 10.304, 23.433], [10.204, 9.053, 21.847], [1.435, 10.301, 19.548], [6.485, 4.66, 19.947], [7.466, 8.682, 17.661], [1.451, 2.391, 22.337], [8.454, 2.393, 22.335], [3.201, 10.3, 23.433], [8.457, 3.758, 23.812], [1.722, 9.473, 15.894], [0.144, 5.58, 18.989], [3.201, 5.052, 23.438], [6.706, 1.274, 22.043], [3.719, 10.096, 14.095], [4.954, 6.2, 23.864], [8.456, 9.007, 23.804], [5.431, 5.353, 17.224], [3.201, 9.052, 21.846], [2.949, 7.992, 17.98], [3.591, 5.843, 16.646], [5.712, 3.172, 12.992], [10.368, 9.21, 16.351], [2.827, 3.861, 15.744], [8.168, 10.463, 19.715], [8.507, 7.967, 20.189], [9.225, 1.697, 16.297], [1.709, 0.66, 14.488], [3.424, 6.373, 12.062], [3.666, 8.388, 15.888], [9.698, 8.555, 12.852], [6.687, 6.35, 18.683], [8.146, 7.251, 13.685], [1.333, 6.814, 12.359], [1.809, 1.881, 16.333], [9.863, 0.219, 15.047], [8.801, 5.585, 16.883], [3.875, 8.494, 11.638], [1.324, 2.721, 20.142], [8.441, 0.011, 13.225]]}, "structure_after_r2SCAN": {"cell_angstrom": [10.5, 10.5, 29.0], "elements": "O Si Si Si O O O Si O O O O O O O Si O O Si Si O O Si O O Si O O Si O Si O Si O Si O O O Si O O O O O Si Si O O O Si O O O O Si O O Si O O O O O Si O Si O Si Si Si O O O O O Hf O Hf O O Hf Hf Hf Hf Hf O O O Hf O O O O Hf O Hf O O O O O O O O O O O O O Hf O Hf Hf O Hf Hf O O O O Hf Hf O O O Hf O O Hf O Hf Hf Hf O O O Hf O O O O Hf O O O O Sc Y O O Sc Y Y Y O O Y O O O O O O Y", "tags": "11101010011010101100010010001110100001111110111101101010100001010011101011112111111121212122222122121222122212212221111121112221112222112212212111111111111111111111", "positions_angstrom": [[1.301, 6.301, 15.991], [7.074, 8.334, 10.314], [0.808, 8.445, 12.01], [6.634, 8.382, 7.394], [4.115, 2.393, 14.24], [3.826, 2.789, 8.709], [10.287, 1.362, 12.114], [9.465, 2.589, 8.162], [0.504, 2.255, 7.698], [9.783, 7.927, 15.256], [0.443, 8.419, 10.406], [0.215, 10.23, 7.656], [7.239, 9.121, 11.699], [9.564, 5.928, 5.975], [8.658, 3.728, 12.978], [0.152, 10.073, 6.02], [0.735, 3.227, 10.328], [7.432, 4.846, 11.102], [8.408, 1.641, 5.725], [4.251, 2.934, 7.17], [5.741, 6.997, 7.396], [5.697, 10.307, 16.033], [5.97, 5.375, 7.317], [7.142, 5.053, 6.253], [6.015, 7.013, 10.402], [5.689, 0.572, 5.987], [8.088, 7.968, 6.851], [10.138, 7.206, 8.285], [10.551, 1.797, 10.619], [1.853, 9.625, 12.508], [6.271, 5.425, 10.195], [8.391, 1.663, 7.36], [3.664, 3.658, 10.159], [6.766, 9.087, 8.836], [2.854, 0.858, 6.033], [1.548, 0.157, 5.361], [4.211, 0.313, 5.317], [1.127, 0.809, 9.876], [10.011, 7.231, 9.853], [6.998, 5.803, 13.503], [4.806, 4.797, 10.556], [3.716, 7.849, 13.619], [2.483, 4.851, 10.42], [4.683, 4.481, 6.87], [10.235, 6.415, 15.546], [6.906, 9.152, 16.018], [7.674, 9.346, 14.609], [9.222, 2.02, 9.679], [3.076, 2.492, 6.108], [7.245, 4.464, 12.678], [10.411, 5.758, 10.426], [6.43, 4.784, 8.753], [8.455, 7.444, 10.208], [9.149, 4.119, 7.766], [3.491, 9.204, 12.661], [2.651, 0.53, 7.643], [9.837, 5.785, 14.077], [9.586, 7.378, 6.752], [9.504, 0.503, 5.327], [8.792, 3.213, 5.326], [6.974, 1.133, 5.136], [3.724, 2.728, 11.507], [6.045, 9.573, 6.482], [4.396, 3.328, 12.931], [5.433, 1.809, 7.024], [8.686, 4.574, 6.272], [3.706, 4.738, 13.338], [10.056, 4.22, 13.623], [0.93, 4.663, 10.984], [1.196, 0.878, 8.277], [0.782, 4.321, 12.564], [10.424, 8.464, 5.854], [8.833, 2.968, 19.958], [10.434, 3.357, 14.888], [2.161, 7.982, 19.88], [9.222, 6.944, 18.36], [10.666, 1.686, 21.748], [3.795, 3.789, 19.306], [5.335, 8.432, 19.907], [7.3, 1.651, 14.261], [6.01, 1.866, 15.564], [10.452, 4.184, 19.439], [10.412, 9.907, 19.301], [7.083, 9.341, 19.327], [7.166, 5.465, 23.136], [10.565, 0.572, 17.519], [5.417, 9.417, 23.501], [5.685, 3.105, 19.945], [5.417, 8.049, 22.03], [7.2, 4.053, 18.065], [3.661, 4.215, 21.551], [7.166, 6.933, 21.742], [10.669, 4.214, 21.554], [10.665, 5.464, 23.139], [3.664, 1.686, 21.745], [7.308, 2.001, 18.906], [5.413, 4.168, 23.501], [1.918, 9.414, 23.502], [4.996, 5.436, 18.824], [10.665, 6.934, 21.746], [7.606, 1.806, 16.903], [1.918, 4.167, 23.513], [1.915, 1.357, 23.563], [8.916, 1.36, 23.562], [10.574, 3.097, 17.778], [8.912, 6.612, 23.56], [7.173, 4.213, 21.553], [5.417, 1.358, 23.555], [2.676, 4.677, 17.862], [5.416, 2.799, 22.03], [7.173, 9.462, 21.547], [1.748, 1.871, 17.96], [1.915, 8.049, 22.028], [1.914, 6.61, 23.56], [8.916, 8.051, 22.028], [2.233, 6.67, 17.771], [6.142, 7.695, 15.938], [6.013, 0.454, 19.034], [3.74, 2.191, 18.213], [10.667, 8.447, 17.904], [10.666, 10.711, 23.134], [3.489, 9.334, 19.419], [5.412, 3.947, 16.039], [8.909, 5.56, 19.792], [3.667, 6.934, 21.746], [7.168, 10.714, 23.132], [10.668, 9.463, 21.546], [1.898, 10.686, 19.271], [6.926, 5.061, 19.645], [7.811, 9.164, 17.364], [1.915, 2.802, 22.037], [8.918, 2.803, 22.035], [3.665, 10.71, 23.132], [8.921, 4.168, 23.512], [2.003, 9.761, 15.54], [0.576, 5.976, 18.737], [3.665, 5.463, 23.137], [7.169, 1.685, 21.743], [3.943, 10.375, 13.66], [5.417, 6.611, 23.563], [8.919, 9.417, 23.504], [5.813, 5.791, 16.938], [3.665, 9.462, 21.546], [3.351, 8.454, 17.66], [3.955, 6.286, 16.373], [5.998, 3.432, 12.73], [10.653, 9.546, 16.08], [3.202, 4.223, 15.597], [8.617, 10.877, 19.412], [8.955, 8.376, 19.887], [9.614, 2.062, 16.21], [1.984, 0.931, 14.188], [3.608, 6.543, 11.869], [3.989, 8.726, 15.543], [9.893, 8.802, 12.714], [7.13, 6.758, 18.391], [8.236, 7.59, 13.46], [1.535, 7.022, 12.229], [2.099, 2.197, 16.03], [10.106, 0.589, 14.863], [9.219, 5.856, 16.663], [3.969, 8.646, 11.259], [1.801, 3.111, 19.851], [8.646, 0.312, 13.146]]}, "run_times": ["melt and quench of 2 cells with the learned potential PET-MAD, 64 runs (164 atoms): 2,374 to 6,176 s each on 4 vCPUs (AMD EPYC, Intel Xeon).", "r²SCAN relaxation, 128 runs (164 atoms): 116 to 1,543 s each on 16 vCPUs (AMD EPYC, Intel Xeon).", "HSE06 single point, 4 runs (164 atoms): 417 to 856 s each on 16 vCPUs (AMD EPYC, Intel Xeon)."]}